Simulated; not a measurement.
{"formula": "GeSe", "space_group": "Pnma", "property": "the gap and the moments in HISS, a hybrid with two range separations", "method": {"name": "a middle-range hybrid, starting from the crystal as relaxed in r²SCAN+rVV10", "program": "dft", "run_in": "HISS", "in_general": "HISS has exact exchange only at middle range (Lucero et al., 2012). Spin–orbit coupling and zero-point motion are left out. Allowing for those, in our tests it usually beat HSE06 in main-group semiconductors above 1.5 eV (tetrahedral ones mostly within 0.3), copper and silver halides, and wide-gap ionic crystals, though there it stays too narrow. Narrower gaps were too wide, and transition-metal oxides' by up to 3 eV. The DFT code gives the levels and the moments, and our own scripts find the band edges among them.", "caveats": ["The authors of HISS fitted its three parameters partly to the band gaps of a small set of solids, and this crystal may have been among them."]}, "notes": ["The DFT code calculated the crystal as relaxed in r²SCAN+rVV10, with no atom moved, in HISS, which has exact exchange only at middle range, on PBE: at most 36%, where two electrons are 0.8 Å apart, and none where they meet or are far apart."], "structure": {"cell": {"a": 10.957, "b": 3.798, "c": 4.547}, "sites": [["Ge", "4c", 0.1242, 0.25, 0.1164], ["Se", "4c", 0.3518, 0.25, 0.9896]], "relaxed_in": "r²SCAN+rVV10", "starting_structure": "a measured one from the Crystallography Open Database"}, "values": {"band_gap_by_HISS_in_eV": 1.55, "excess_of_the_least_direct_gap_over_the_band_gap_by_HISS_in_eV": 0}, "notes_on_the_results": {"notes": ["Band gap (HISS): 1.55 eV, direct, at Γ. r²SCAN+rVV10's own gap is 1.03 eV, and direct."]}, "run_times": {"this_calculation": ["HISS single point with band energies (8 atoms, 108 k-points, bands at 6 k-points): 3.9 min on 16 vCPUs (Intel Xeon)."]}}